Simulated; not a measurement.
{"material": "amorphous Ca₆₀Al₄₀", "nominal_atomic_percent": {"Al": 40.0, "Ca": 60.0}, "how_its_cells_were_made": "The learned potential PET-MAD-S 1.6 cooled 6 melts of about 100 atoms (starting temperature 1400 to 1700 K) at 15 to 18 K/ps, with its pressure corrected to DFT's, to 45% of their starting temperature, and then to 300 K in a few ps. VASP, in r²SCAN at one k-point, without spin, then relaxed each glass's atoms and volume at 0 K. So fast a quench leaves more disorder than a real glass has, and the composition may really crystallise or unmix.", "cell": "Number 3 of 6. One cell's values scatter about the glass's.", "atoms_in_the_cell": {"Al": 40, "Ca": 60}, "structure": {"method": "A learned potential's quench, relaxed in r²SCAN by VASP.", "cubic_cell_side_angstrom": 14.632, "positions_angstrom": {"Al": [[2.07, 12.24, 2.58], [7.87, 10.57, 8.95], [4.83, 12.94, 12.78], [6.04, 6.21, 7.08], [1.02, 4.85, 12.81], [13.1, 4.64, 12.0], [1.59, 5.53, 2.96], [7.02, 14.5, 12.27], [8.59, 5.17, 1.12], [14.19, 0.02, 9.75], [11.83, 12.82, 13.16], [6.13, 4.15, 1.11], [3.67, 14.28, 2.97], [0.97, 0.07, 2.7], [8.17, 4.62, 7.64], [14.32, 13.6, 12.29], [7.15, 12.55, 14.11], [2.24, 9.67, 2.26], [3.31, 3.77, 10.15], [10.83, 1.67, 2.29], [2.05, 13.75, 10.85], [2.55, 7.77, 4.15], [10.71, 13.87, 3.08], [5.54, 10.93, 7.28], [2.15, 3.94, 7.67], [0.16, 11.94, 10.17], [12.4, 6.99, 10.57], [13.54, 5.59, 0.01], [11.13, 13.17, 5.59], [1.82, 13.46, 5.02], [12.31, 12.93, 10.37], [5.34, 7.66, 4.78], [14.06, 3.05, 14.04], [10.06, 4.01, 3.09], [11.66, 12.24, 1.13], [3.83, 5.79, 8.6], [12.58, 6.41, 8.06], [2.24, 8.81, 14.46], [8.18, 2.39, 1.86], [1.59, 6.2, 0.3]], "Ca": [[8.14, 12.74, 6.61], [4.49, 1.11, 11.23], [7.98, 1.51, 9.58], [0.86, 10.14, 5.1], [0.72, 5.82, 9.78], [7.36, 8.57, 2.35], [13.94, 12.89, 7.17], [7.4, 13.31, 2.77], [3.4, 7.08, 11.94], [11.96, 1.31, 11.79], [5.44, 2.18, 3.54], [14.49, 7.81, 12.75], [13.33, 4.04, 2.72], [9.44, 7.65, 9.29], [14.31, 7.96, 2.15], [0.22, 5.92, 5.85], [1.81, 2.16, 4.91], [11.19, 0.38, 8.18], [4.54, 11.06, 0.59], [6.64, 10.17, 12.17], [9.49, 14.48, 0.02], [10.81, 6.95, 2.28], [14.33, 9.13, 8.78], [3.2, 8.34, 7.11], [4.87, 14.06, 5.99], [8.96, 1.56, 5.04], [14.53, 11.24, 0.08], [7.87, 3.0, 13.16], [10.56, 4.34, 9.95], [12.04, 8.36, 5.68], [3.75, 5.1, 5.18], [4.07, 3.99, 13.29], [2.24, 14.18, 14.29], [5.62, 0.72, 0.33], [5.34, 2.99, 7.47], [10.67, 6.73, 13.12], [9.59, 10.43, 14.44], [13.22, 0.29, 0.61], [7.84, 8.89, 6.14], [12.89, 1.05, 4.75], [2.23, 0.89, 8.28], [6.98, 6.71, 13.62], [4.26, 6.8, 1.7], [2.61, 10.72, 11.8], [6.42, 5.04, 10.24], [10.98, 4.65, 6.04], [2.08, 2.94, 1.26], [5.7, 12.84, 9.72], [11.09, 3.6, 14.6], [10.3, 10.8, 3.58], [7.49, 5.25, 4.29], [13.6, 12.36, 3.48], [0.96, 2.06, 11.59], [10.88, 11.06, 7.99], [12.01, 10.08, 11.5], [2.61, 11.86, 8.11], [5.62, 8.5, 9.33], [4.5, 10.76, 4.33], [13.71, 3.05, 8.26], [9.27, 12.69, 11.12]]}}, "density": {"method": "The volume that VASP's r²SCAN gave after the learned potential's quench.", "known_error": "Against 31 measured amorphous metals it was 3% high on average, and its root-mean-square error in a change was 9%.", "g_per_cm3": 1.85}, "resistivity": {"method": "Calculated by the Kubo–Greenwood formula, in r²SCAN without spin, by our plane-wave PAW DFT code, at 500 eV on a shifted 3×3×3 mesh. The formula's delta function is broadened to a half-width of 0.1 eV at 1/e of its height. The conductivity is averaged over the axes. The structure is VASP's relaxed one, with no thermal motion, so the temperature enters only by the Fermi function. Spin–orbit coupling, localisation beyond the cell, and a real sample's impurities, voids and surfaces are left out.", "known_error": "It narrowly missed our bar on 93 measured amorphous metals with under 40% of Mn, Fe and Co. It was about 10% low on average, and the root-mean-square error of the logarithm was 26% (32% among films), against 53% for one constant. By a split made afterwards, the 71 that are based on transition metals give 21% against 28%, with 83% of clearly different pairs in the right order, where our bar is 85%. All ten that measure over 300 µΩ cm came out at 0.4 to 0.7 of that. Only one of the 93 held nitrogen, and none was a boride or phosphide of an early transition metal.", "at_300_k_microohm_cm": 199.0, "at_other_broadenings_microohm_cm": {"0.05 eV": 186.0, "0.2 eV": 206.0, "0.4 eV": 209.0}, "notes_on_the_results": {"cautions": ["Among the checked alloys that were calculated at 100 to 200 µΩ cm, one constant did as well as this method (22%), so a small difference from another such alloy may not be real."]}}, "density_of_states": {"method": "Our sums over the same levels, in r²SCAN without spin, by our plane-wave PAW DFT code, each broadened by exp(−x²/s²) with s = 0.15 eV, and counting both spins.", "known_error": "It wasn't checked against measurements. A measured Sommerfeld coefficient is larger than the bare one, by the electrons' coupling to vibrations and spins.", "at_the_fermi_level_per_ev_and_atom": 0.68}, "run_times": ["r²SCAN ground state and Kubo–Greenwood sums in our DFT code (100 atoms): 372 s on 16 vCPUs (AMD EPYC)."]}